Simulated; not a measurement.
{"defect": "a dangling bond on O, backed by one Si", "passivant": "H", "place": "3.8 Å into the amorphous SiO₂ from interface 2, Si(001) under SiO₂", "stack": "SiO₂ on Si(001) (model 2)", "series": ["one dangling bond's passivants (at H143, a dangling bond on O, backed by one Si) in a stack of SiO₂ on Si(001) (model 2), by the passivant", "H on the dangling bonds in a stack of SiO₂ on Si(001) (model 2)"], "model": "The clean cell has 257 atoms and is 12.2 × 12.2 Å in the plane. It repeats 18 Å of Si and 12 Å of amorphous SiO₂, with no vacuum. In the plane the Si has r²SCAN's lattice constant (a = 5.444 Å). The film is one small, fully bonded network of about 2.2 g/cm³, which stands in for the glass. The channel's atoms with one, two and three bonds to O number 5, 4 and 3 at interface 1, and 3, 4 and 5 at interface 2. The cell is one of 48 networks that were annealed by switching bonds under a model of springs, with six H atoms on chosen sorts of site. The learned potential PET-MAD relaxed the lowest, and r²SCAN chose among eight for a low energy, a clean gap, a small field in the channel and a usual density. The cell was aged until 47 anneals and pushes with PET-MAD proposed nothing that r²SCAN put 0.01 eV lower. r²SCAN then relaxed its atoms and its period. A real interface has many local structures, and this is only one.", "method": "Plane-wave PAW DFT in our DFT code, with waves that fade out about a cutoff of 510 eV and end at 561, the one k-point (¼, ¼, ¼) and 0.01 eV of Gaussian smearing. The meta-GGA r²SCAN and the screened hybrid HSE06 each relaxed all the atoms, at a fixed lattice. The learned potential PET-MAD, which knows no charge, relaxed 11 starts of the bare defect and 13 with the passivant, and proposed their forms. Rough neutral single points, and then the relaxed states' orbitals, suggested which charges could be stable with the Fermi level between about -1.6 and 2.7 eV on HSE06's scale below. No charge past ±4 was tried, nor past ±2 in a cell that differs from the clean one only by an O atom or an added H. r²SCAN relaxed the likeliest forms, and any that were built by rule, with the charge +1, 0 or −1 when bare and 0 with the passivant. In each charge that the passivated one held, it also relaxed any new form among the lowest two that another learned potential found from those forms and 32 or more distortions. HSE06 relaxed the lowest of them, and further starts. Each charge's lowest state was then solved again with a free spin and a search for lower electronic states. A charge counts only if it stays at the defect, and its periodic images are removed by this study's own solution of Komsa and Pasquarello's model for layered dielectrics. The single points are only of the charges that HSE06 holds. So small a cell can't show a shallow level. A layer's band edges are calculated apart, in the same functional on a k-mesh, and lined up by the potential at its inner atoms. They are the bulk material's, and lack a thin layer's confinement, though a monolayer's are those of the lone sheet. A crystal's have r²SCAN's shift from spin–orbit coupling, which nothing else has, and a glass's lie in the tails of its bands. No energy has vibrations or temperature.", "known_errors": "Against 10 measured activation energies of H₂'s reaction with dangling bonds and of the H's loss, with zero-point terms, HSE06 was 0.35 eV off on average (16% of their size). That missed our marks, but beat predicting no change between like cases. The others' mean misses were: HISS 0.36 eV (17%), r²SCAN 0.39 eV (18%). At the Si and Ge of a channel, its barriers counted from H₂ in the gas were on average 0.33 eV too low (21%), and its energies to free an H atom 0.48 eV too high (18%). Some of the measured barriers count from H₂ dissolved in the oxide, which could move that first error by 0.1 eV (6%) either way. Those are all in Si, SiGe, SiC or SiO₂, and no other material's, passivant's or step's energy was checked. r²SCAN's anharmonic X–H stretches were on average 2.6% from 12 measured ones, some of them on free surfaces. That failed our check, as it did no better between like cases than predicting no change. Against 10 measured levels of dangling bonds at Si and SiC under SiO₂, HSE06 was 0.58 eV off on average (28% of the gap). That failed our check, as it did no better between like cases than predicting no change. On Si its +1/0 levels were on average 0.31 eV too low (28%), and its 0/−1 levels 0.13 eV too high (12%). On SiC those of a C adatom over a second-layer C, which may not be the measured centre, were 2.01 eV too high (62%). Against 46 measured levels of main-group defects in bulk crystals, placed in the middle of such stacks' channels, HSE06 gave a value for 43, and was 0.13 eV off on average (7% of the gap). That missed our marks, but beat predicting no change between like cases. Against 24 measured levels of transition metals placed likewise, HSE06 was 0.18 eV off on average (13% of the gap). That passed our check. Against 9 measured levels in insulators, which are less surely assigned, HSE06 gave a value for 7, and was 0.54 eV off on average (8% of the insulator's calculated gap), mostly too low. That missed our marks, but beat predicting no change between like cases. Against 36 measured valence offsets at insulators, HSE06 was 0.73 eV off on average (36% of their size), mostly too low. That missed our marks, but beat predicting no change between like cases. HSE06's isotropic hyperfine couplings were a median of 22% from 9 measured ones. That missed our marks, but beat predicting no change between like cases. This stack's HSE06 barrier for holes from Si into amorphous SiO₂, as a mean over its interfaces, is 0.73 eV (16%) under the median of 4 laboratories' measurements. This stack's HSE06 barrier for electrons from the valence edge of Si into amorphous SiO₂, as a mean over its interfaces, is 0.51 eV (12%) under the median of 2 laboratories' measurements. A 4×4 k-mesh moved r²SCAN's formation energies of seven defects by up to 0.03 eV (about 1%) in a stack on Si that is 12 Å wide, and a Si vacancy's by 0.18 eV (about 5%) in one of 11 Å. The search for forms had one round unless the method says two, and it can miss a lower one, above all in a glass. After one round, a harder search put some charge over 0.1 eV lower in r²SCAN in 18 of 70 random defects, by 0.55 eV on average (19% of those formation energies) and up to 1.3. After two, a third round did so in 8 of 50 others, by 0.47 eV on average (23% of those formation energies) and up to 1.0. A state with fewer than two unpaired electrons had our DFT code's light search for lower electronic states, and its standard one lowered none of 180 such states. In 139 defects, VASP's r²SCAN levels on the same structures differed by 0.02 eV on average (0.8% of the first layer's HSE06 gap). In 73 cases drawn at random, a wider search from another seed found a passivated form over 0.1 eV lower in r²SCAN for 21, by up to 3.44 eV (74% of its binding energy). In 69 cases, VASP's r²SCAN binding energy on the same structures differed by 0.03 eV on average (0.5%).", "notes": ["The passivated site is the clean stack's own, which was built round this H.", "In each charge the search preferred forms in which the passivant stays as a cap on that atom. One with other bonds can be lower.", "The lone interstitial: In HSE06's charge +1 it brings the new bond O222–H258. In HSE06's charge −1 it brings the new bond Si174–H258.", "Bare: In charge −1 the atoms ended in different forms in HSE06 and r²SCAN, so part of their difference is one of structure.", "Bare: The defect may have further levels in its own layer's wider gap, since a charge whose orbital lies in the bands of Si can't be kept on it here.", "Bare: In charge −1 it lies 2.6 Å into the amorphous SiO₂ from interface 2, Si(001) under SiO₂.", "Bare: At a level outside the gap of Si, one of the two charges would in time give its carrier to those bands. It stays at the defect here, since this thin cell's gap is wider or its own atoms hold it.", "With the passivant: No other charge was run, as no form had an orbital at the defect that could take one in that range. This cell can't show a shallow level.", "With the passivant: The defect may have further levels in its own layer's wider gap, since a charge whose orbital lies in the bands of Si can't be kept on it here."], "conventions": "Edges, levels and orbitals count from each functional's own valence edge of Si, where that layer comes nearest to the bare defect, though a lone interstitial inside that layer counts from the edge at its own place. A built-in field makes that edge vary with depth, which moves any energy that changes the charge. A binding energy is what it takes to remove the passivant, and a reaction energy is negative where passivation gives energy off. An energy at an edge or at mid-gap has the Fermi level there in Si, and each defect in its lowest held charge. Atoms keep their numbers in the clean stack, added ones follow those, and z runs across the layers. Each near atom is at its periodic image nearest the defect, so a bond may cross the cell's edge. An IAO charge is an atom's charge in our DFT code's intrinsic atomic orbitals.", "band_edges_eV": {"HSE06": {"Si": {"valence": 0.0, "conduction": 1.13}, "amorphous SiO₂": {"valence": -3.73, "conduction": 3.74}}, "HISS": {"Si": {"valence": 0.0, "conduction": 1.41}, "amorphous SiO₂": {"valence": -4.23, "conduction": 4.31}}, "TASK": {"Si": {"valence": 0.0, "conduction": 1.0}, "amorphous SiO₂": {"valence": -3.54, "conduction": 4.95}}, "r²SCAN": {"Si": {"valence": 0.0, "conduction": 0.76}, "amorphous SiO₂": {"valence": -3.14, "conduction": 3.22}}, "G₀W₀ from HSE06, in the bulk crystal, on HSE06's scale, with no like correction to the defect's levels": {"known_error": "G₀W₀'s edges aren't shown to be better than the hybrids'. It has no vertex terms or vibrations, its gap of Si is 1.41 eV, or 26% over the 1.12 measured at room temperature, and a start from r²SCAN made seven crystals' gaps 6 to 15% narrower.", "Si": {"valence": -0.55, "conduction": 0.86}}}, "binding_energy_eV": {"against a free H atom": {"with both in charge 0": {"HSE06": 5.42, "HISS": 5.46}, "at the valence edge": {"HSE06": 5.04, "HISS": 5.39, "r²SCAN": 4.77}, "at mid-gap": {"HSE06": 4.47, "HISS": 4.69, "r²SCAN": 4.39}, "at the conduction edge": {"HSE06": 3.91, "HISS": 3.98, "r²SCAN": 4.01}}, "against interstitial H, as found at one place 5.3 Å into the amorphous SiO₂": {"at the valence edge, where HSE06 gives that the charge +1": {"HSE06": 3.62, "r²SCAN": 3.6}, "at mid-gap, where HSE06 gives that the charge +1": {"HSE06": 3.62, "r²SCAN": 3.6}, "at the conduction edge, where HSE06 gives that the charge −1": {"HSE06": 3.26, "r²SCAN": 3.29}}}, "reaction_energy_at_mid-gap_eV": {"exchanging atoms with H₂ molecules": {"HSE06": -2.21, "HISS": -2.42, "r²SCAN": -2.05}}, "effect on the gap of Si": {"bare, it has the charge −1 across the gap, as a fixed charge or an ionised acceptor; with the passivant, it is neutral across the gap": ["HSE06", "HISS", "r²SCAN"]}, "lowest_held_charges_as_the_Fermi_level_rises_through_that_gap": {"bare": {"HSE06": ["−1"], "HISS": ["−1"], "TASK": ["−1"], "r²SCAN": ["−1"]}, "passivated": {"HSE06": ["0"], "HISS": ["0"], "r²SCAN": ["0"]}}, "charge_transition_levels_eV": {"bare": {"0/−1": {"HSE06": -0.39, "HISS": -0.08, "TASK": -0.49}}, "passivated": "No deep level was found."}, "agreement_of_the_functionals": {"spread_of_the_binding_energy_at_mid-gap": "0.30 eV, or 7% of HSE06's binding energy", "all_give_the_reaction_with_the_elements_one_sign": true, "all_give_one_effect_on_the_gap": true}, "bare_at_mid-gap_in_HSE06": [{"charge": "−1", "net_spin_moment_mu_B": 0, "atoms": [{"atom": "O142", "bonds_angstrom": {"Si160": 1.589, "Si124": 1.841}, "bond_angles_degrees": [90.1], "iao_charge": -0.98, "iao_charge_in_the_clean_stack": -0.86}], "new_bonds_angstrom": {"Si124–O142": 1.84}, "largest_move_of_a_host_atom_angstrom": {"within 5 Å": 1.1, "beyond": 0.27}, "localised_orbitals": [{"eV": -2.13, "spin": "both", "filling": 1.0, "share_on_the_near_atoms": 0.51, "largest_shares": {"O142": 0.27, "O249": 0.15}}], "included_correction_for_periodic_images_eV": 0.15}], "passivated_in_HSE06": [{"charge": "0", "net_spin_moment_mu_B": 0, "atoms": [{"atom": "O142", "bonds_angstrom": {"H143": 0.96, "Si160": 1.612}, "bond_angles_degrees": [124.1], "iao_charge": -0.86, "iao_charge_in_the_clean_stack": -0.86}, {"atom": "H143", "bonds_angstrom": {"O142": 0.96}, "iao_charge": 0.41, "iao_charge_in_the_clean_stack": 0.41}], "distances_across_the_defect_angstrom": {"O142–H143": 0.96}, "largest_move_of_a_host_atom_angstrom": {"within 5 Å": 0.0, "beyond": 0.0}, "included_correction_for_periodic_images_eV": 0.0, "near_atoms_angstrom": {"H143": [0.36, 0.1, 0.31], "O142": [-0.36, -0.09, -0.31], "Si160": [-1.88, 0.37, -0.09], "O188": [2.16, 0.36, 1.22], "O208": [-2.1, 1.15, 1.29], "O184": [-2.29, 1.44, -1.24], "O249": [-2.82, -0.98, -0.02], "O241": [1.48, 2.6, 0.24], "O182": [2.2, 1.2, -1.82], "O228": [-1.13, -2.95, 0.01], "Si121": [1.48, 2.55, -1.38], "O180": [-0.03, 2.69, -1.84], "Si124": [-2.36, -2.31, 0.81], "Si129": [2.5, 1.95, 1.28], "O242": [2.22, -2.26, 1.41], "Si135": [2.59, -0.88, 2.18], "O205": [-0.4, 2.2, 2.92], "Si3": [-1.62, 2.86, -1.67], "O214": [-0.1, -2.8, -2.44]}}], "hydrogen's_vibrations_in_r²SCAN": {"charge": "0", "stretches_with_only_that_bond's_atoms_moving_per_cm": [{"bond": "O142–H143", "length_angstrom": 0.963, "with_H": {"harmonic": 3749, "anharmonic_fundamental": 3547}, "with_D": {"harmonic": 2729, "anharmonic_fundamental": 2622}}], "harmonic_modes_of_its_H_with_all_other_atoms_held_per_cm": [443, 754, 3637], "their_zero_point_energy_eV": {"H": 0.3, "D": 0.212}}, "run_times": ["r²SCAN relaxation in our DFT code, 40 runs (256 to 258 atoms): 47 to 539 s each on 16 vCPUs (AMD EPYC, AMD EPYC 9755, Intel Xeon).", "search of the defect's forms with the learned potential PET-MAD, 4 runs (256 to 258 atoms): 221 to 403 s each on 16 vCPUs (AMD EPYC, Intel Xeon).", "r²SCAN single point with a search for lower states in our DFT code, 6 runs (256 to 258 atoms): 105 to 580 s each on 16 vCPUs (AMD EPYC, Intel Xeon).", "r²SCAN rough single points on the proposed forms in our DFT code, 9 runs (256 to 258 atoms): 44 to 233 s each on 16 vCPUs (AMD EPYC, Intel Xeon).", "HSE06 relaxation in our DFT code, 7 runs (256 to 257 atoms): 14 to 74 s each on one H200.", "HSE06 single point with a search for lower states in our DFT code, 4 runs (256 to 257 atoms): 32 to 55 s each on one H200.", "HISS single point with a search for lower states in our DFT code (256 atoms): 108 s on one H100.", "HISS single point with a search for lower states in our DFT code, 3 runs (256 to 257 atoms): 46 to 62 s each on one H200.", "TASK single point with a search for lower states in our DFT code, 3 runs (256 to 257 atoms): 115 to 350 s each on 16 vCPUs (AMD EPYC).", "relaxations with a learned potential, and not DFT, 7 runs (257 to 258 atoms): 6 to 11 s each on one shared H100.", "r²SCAN displacements of hydrogen in our DFT code (257 atoms): 292 s on 16 vCPUs (AMD EPYC).", "HSE06 relaxation in our DFT code, 3 runs (258 atoms): 273 to 689 s each on 16 vCPUs (AMD EPYC, Intel Xeon).", "HSE06 single point with a search for lower states in our DFT code, 3 runs (258 atoms): 560 to 1,209 s each on 32 vCPUs (AMD EPYC, Intel Xeon)."]}